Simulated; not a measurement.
{"formula": "RbCuAsCl6", "space_group": "C2", "property": "relaxed structure and formation energy", "method": {"name": "r²SCAN+rVV10", "program": "dft"}, "notes": ["A learned potential took the relaxation's first steps, and DFT finished it. No distortion of lower symmetry was looked for, except any that an order of spins or orbitals brings, so the crystal may be unstable against one.", "The hull is built from a list of measured and predicted phases of these elements, in the same method. Most of those were relaxed by a learned potential and then loosely by DFT, which in a few left the potential's cell as it was.", "In our tests the cohesive energies of 22 transition metals missed by 0.4 eV per atom on average, and a compound carries its elements' errors in proportion.", "A label such as Cl1 counts that element's sites, in the structure's order.", "The formation energy is relative to bcc Rb, fcc Cu, grey As and Cl₂ molecules.", "Our list of phases has no other structure of this formula, so none was compared.", "r²SCAN binds monovalent Cu in halides too weakly against divalent Cu and the metal, by 0.3 to 0.5 eV for each Cu atom in our tests against measurement. So it makes the real CuCl, CuBr and CuI unstable, and halides with less Cu too stable.", "Without a U, the gap in r²SCAN+rVV10 of a compound with moments on an open d shell can be several times too narrow.", "r²SCAN+rVV10 can choose the wrong magnetic order, or give one to a crystal that really has none."], "caution": "Some of these results are doubtful; see the notes after them.", "structure": {"cell": {"a": 6.545, "b": 11.182, "c": 6.98, "beta": 90.59}, "sites": [["Rb", "2a", 0, 0, 0], ["Cu", "2b", 0, 0.3201, 0.5], ["As", "2b", 0, 0.6705, 0.5], ["Cl", "4c", 0.1424, 0.5216, 0.3135], ["Cl", "4c", 0.2, 0.2037, 0.2765], ["Cl", "4c", 0.2349, 0.8275, 0.2964]], "relaxed_in": "r²SCAN+rVV10", "before_relaxation": {"source": "a calculated one from the Alexandria database", "space_group": "C2", "cell": {"a": 6.654, "b": 12.919, "c": 6.826, "beta": 96.03}, "sites": [["Rb", "2a", 0, 0, 0], ["Cu", "2b", 0, 0.2818, 0.5], ["As", "2b", 0, 0.6742, 0.5], ["Cl", "4c", 0.1216, 0.5513, 0.3012], ["Cl", "4c", 0.1811, 0.2093, 0.2615], ["Cl", "4c", 0.2226, 0.8212, 0.3017]]}}, "values": {"formation_energy_eV_per_atom": -1.122, "energy_above_hull_meV_per_atom": 86, "cohesive_energy_eV_per_atom": 2.89, "band_gap_eV": 0.93, "gap_is_direct": false, "least_direct_gap_eV": 0.95, "density_g_per_cm3": 2.84, "volume_Å3_per_atom": 28.38, "magnetic_order": "ferromagnetic", "kind_of_order_is_decided_in_this_method": false, "net_moment_μB_per_formula_unit": 1.0, "dimensions_of_bonding": 3, "is_polar": true, "nearest_neighbours_Å": {"Cu–Cl": 2.23, "As–Cl": 2.31, "Rb–Cl": 3.21}, "neighbours": {"Rb": "6 Cl (2 at 3.21, 2 at 3.23 and 2 at 3.25 Å) [RbCl₆ octahedron, angles 81 to 106°]", "Cu": "6 Cl (2 at 2.23, 2 at 2.43 and 2 at 2.77 Å) [CuCl₆ octahedron, uneven bonds, angles 71 to 115°]", "As": "6 Cl (2 at 2.31, 2 at 2.52 and 2 at 2.74 Å) [AsCl₆ octahedron, uneven bonds, angles 78 to 100°]", "Cl1": "1 As at 2.31 Å, 1 Cu at 2.77 Å (As–Cl–Cu 100°) and 1 Rb at 3.23 Å", "Cl2": "1 Cu at 2.43 Å, 1 As at 2.52 Å (Cu–Cl–As 96°) and 1 Rb at 3.25 Å", "Cl3": "1 Cu at 2.23 Å, 1 As at 2.74 Å (Cu–Cl–As 95°) and 1 Rb at 3.21 Å"}, "lowest_mixture_of_other_formulas": [{"formula": "RbCuCl3", "space_group": "I4/mcm", "share_of_atoms": 0.556, "formation_energy_eV_per_atom": -1.451, "structure_is_from": "the Materials Project"}, {"formula": "AsCl3", "space_group": "P2_12_12_1", "share_of_atoms": 0.444, "formation_energy_eV_per_atom": -0.905, "structure_is_from": "the Materials Project"}], "energy_above_that_mixture_meV_per_atom": 86}, "notes_on_the_results": {"notes": ["Another state ties with parallel spins, which are shown by convention.", "The lowest orders that were compared lie within 1 meV per magnetic atom of each other, so in this method the crystal would order only below about 10 K, if at all, unless other pairs of spins couple more strongly.", "The crystal's relaxation moved far from the starting structure.", "Through its 6 Cl, Cu shares edges with 3 As. Through its 6 Cl, As shares edges with 3 Cu. That count leaves out Rb.", "The magnetic order is undecided, since the lowest states are too close to rank with confidence.", "The band gap is indirect, from a point near k = (0.51, 0, −0.3) to a point near k = (0.44, 0, 0.38). Both edges of the gap belong to the minority spin. The least direct gap within one spin lies at a point near k = (0.44, 0.02, 0.44). Here k is in the reciprocal axes of the conventional cell."], "on_the_method": {"known_error": "On compounds with a large volume per atom in our tests, it missed measured formation enthalpies by 0.06 eV per atom and volumes by 1.7% on average. Its competing phases and elements may have used any of our builds. Put on one zero, their energies agreed within 0.13 meV per atom in nine of ten, but about one magnetic run in fifty ended in another state."}}, "run_times": {"relaxation_and_ground_state": ["The learned potential PET-MAD, first guess at the structure, which DFT may not use (9 atoms): 15 s on 4 vCPUs (AMD EPYC).", "r²SCAN+rVV10 single point, 5 runs (9 atoms): from 7 s (48 k-points, light settings) to 21 s (36 k-points, spin-polarised) on 4 vCPUs (AMD EPYC), summing to 70 s.", "r²SCAN+rVV10 single point, 15 runs (spin-polarised): from 5 s (9 atoms, 80 k-points, light settings) to 16 s (18 atoms, 96 k-points) on 16 vCPUs (AMD EPYC), summing to 2.2 min.", "r²SCAN+rVV10 relaxation, 2 runs (9 atoms, spin-polarised): 8 s (72 k-points, 2 steps) and 18 s (36 k-points, 11 steps) on 16 vCPUs (AMD EPYC).", "r²SCAN+rVV10 single point with band energies, 3 runs (9 atoms, 192 k-points, spin-polarised): from 11 s (bands at 43 k-points) to 19 s (bands at 161 k-points) on 16 vCPUs, summing to 45 s.", "Together these used 60 vCPU-minutes."]}}